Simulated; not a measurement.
{"formula": "Zr3CoN", "space_group": "Cmcm", "property": "magnetic ordering temperature, exchange couplings and magnons", "method": {"name": "r²SCAN linear response, with a classical Monte Carlo", "program": "The DFT code and UppASD 6.0.2"}, "notes": ["The spins are turned slightly, with all the electrons free to relax, and the energy is mapped on E = −Σ J e·e over pairs of unit vectors, so a positive J favours parallel spins.", "The Curie–Weiss temperature is much rougher than an ordering temperature, and can have the wrong sign where couplings compete.", "A coupling's neighbours are the number of such pairs that an atom of its first site has, on average.", "The remaining notes are on the crystal's structure and ground state.", "r²SCAN can give a metal moments that are too large, or that the real one lacks, and can choose the wrong order."], "caution": "Some of these results are doubtful; see the notes after them.", "values": {"curie_temperature_K": 225, "mean_field_temperature_K": 334, "curie_weiss_temperature_K": 334, "model_keeps_the_order": true, "magnon_bandwidth_meV": 353, "mean_spins_with_what_they_induce_μB": {"Co": 0.78}, "chief_couplings": [{"pair": "Co–Co", "distance_Å": 3.29, "neighbours": 2, "J_meV": 23.8}, {"pair": "Co–Co", "distance_Å": 5.84, "neighbours": 4, "J_meV": 2.5}, {"pair": "Co–Co", "distance_Å": 6.58, "neighbours": 2, "J_meV": 4.6}, {"pair": "Co–Co", "distance_Å": 6.6, "neighbours": 4, "J_meV": 1.2}, {"pair": "Co–Co", "distance_Å": 7.08, "neighbours": 2, "J_meV": 2.1}, {"pair": "Co–Co", "distance_Å": 7.81, "neighbours": 4, "J_meV": 2.3}, {"pair": "Co–Co", "distance_Å": 9.87, "neighbours": 2, "J_meV": 2.0}]}, "structure": {"cell": {"a": 3.289, "b": 11.207, "c": 8.777}, "sites": [["Zr", "4c", 0, 0.0646, 0.25], ["Zr", "8f", 0, 0.3678, 0.0634], ["Co", "4c", 0, 0.7479, 0.25], ["N", "4a", 0, 0, 0]], "relaxed_in": "r²SCAN", "starting_structure": "a calculated one, made by putting other elements into a structure from the Materials Project or the Crystallography Open Database and relaxing it with the learned potential PET-OMat"}, "ground_state": {"method": "r²SCAN", "program": "dft", "energy_above_hull_meV_per_atom": 0, "magnetic_order": "ferromagnetic", "kind_of_order_is_decided_in_this_method": false}, "notes_on_the_results": {"notes": ["In this calculation it is a metal.", "All of one atom's couplings add up to: Co +86.3 meV. The model fades them out between 12 and 24 Å, and each sum is of the faded ones, though the chief couplings are given whole.", "In the model this order is stable against every small turn, so no spiral, canting or other order lies lower. But the DFT code, with all the couplings that its k-mesh gives and none faded out, warned that the order is unstable. So it is doubtful that the order holds, though the model keeps it.", "In one direction its order has next to no stiffness, since its layers or chains are hardly coupled or since couplings cancel, and a lone layer or chain of such spins never quite orders. So the Monte Carlo's figure is only an estimate: the temperature at which the order spreads across the finite sample that was simulated, or across one of its layers. Whether and where the real crystal orders would depend on its anisotropy and on quantum fluctuations, which are left out.", "The magnons are from linear spin-wave theory without anisotropy, and the stiffness D of ħω = Dq² is 394 meV Å², the geometric mean of three principal values that run from 51 to 1700. That is an exchange stiffness A of 1.5 pJ/m. But the long waves depend too much on distant couplings for that to be given as a value. The higher magnons would be broadened by the electrons' spin flips. The model holds these small moments at a fixed size, so its magnons may be far off.", "The response is on a k-mesh of 648 points, with a smearing of 0.1 eV.", "Moments this small change their size as they turn, which the model leaves out, so the temperatures may be wrong by a factor of two or more.", "A metal's distant couplings converge slowly. In our test on 142 metals of up to 16 atoms, by the force theorem, a k-mesh 1.5 times as fine, with the couplings faded out by 36 Å, changed the mean-field temperature by a median 1%. It changed those stiffnesses and magnon speeds that we would give as values by a median 3%, and one in ten by over 14%, and it reversed the order's stability against small turns in 9 of the metals.", "The remaining notes are on the crystal's structure and ground state.", "The magnetic order is undecided, since the lowest states are too close to rank with confidence."]}, "run_times": {"this_property": ["r²SCAN single point (10 atoms, 96 k-points, spin-polarised, light settings): 8 s on 4 vCPUs (AMD EPYC).", "r²SCAN single point with exchange couplings (10 atoms, 648 k-points, spin-polarised): 9.6 min on 8 vCPUs (Intel Xeon).", "UppASD, classical Heisenberg Monte Carlo temperature scan with the model's ground state and spin waves (2 spins and 698 couplings per cell, supercells of some thousands of spins): 6.5 min on 2 vCPUs (AMD EPYC).", "Together these used 90 vCPU-minutes."]}}